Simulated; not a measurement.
{"formula": "Ce3PuO4Cl4", "space_group": "P4mm", "property": "magnetic ground state among collinear orders", "method": {"name": "r²SCAN+U (U = 1 eV on Ce and 1 eV on Pu)", "program": "dft", "known_error": "Our tests don't give its error for the magnetic order of a compound of Np or Pu, and it can choose the wrong order, or give one to a crystal that really has none."}, "notes": ["The moments are spins alone, and a site's is that within a sphere whose radius is about 0.4 of its atom's shortest bond.", "A label such as Ce1 counts that element's sites, in the structure's order.", "The values with spin–orbit coupling rest on a further run, with no atom moved and the spins started along c. All the others leave it out. A small change in Ce's spin doesn't show that the coupling matters little.", "The moments on plutonium are the spins alone, without the orbital moment, which opposes the spin and is usually as large or larger. The real moments on plutonium, and their order, may be quite different, or they may vanish. With five 5f electrons plutonium's real moment is about 1 μB at most, and with six it is zero, so a larger spin here doesn't mean a larger real moment.", "In our tests on UO₂, CeO₂ and CeF₃, the gap in r²SCAN+U was about 1 to 3 eV too narrow (against the measured gaps in Chen and Kaltsoyannis, J. Phys. Chem. C 126, 11426, 2022; Lukens et al., Chemical Science, 2023; and Itoh et al., Journal of Luminescence, 2009)."], "caution": "Some of these results are doubtful; see the notes after them.", "values": {"magnetic_order": "ferromagnetic", "kind_of_order_is_decided_in_this_method": false, "net_moment_μB_per_formula_unit": 8.0, "magnetisation_T": 0.41, "site_moments_μB": {"Ce1": 0.94, "Ce2": 0.94, "Ce3": 0.94, "Pu": 4.41}, "with_spin_orbit": {"sizes_of_spin_moments_μB": {"Ce": 0.93, "Pu": 4.24}, "net_spin_moment_μB_per_formula_unit": 7.82}, "without_it_on_the_same_k_points": {"sizes_of_spin_moments_μB": {"Ce": 0.94, "Pu": 4.41}, "net_spin_moment_μB_per_formula_unit": 8.0}, "list_of_orders": [{"order": "parallel spins", "energy_meV_per_magnetic_atom": 0}, {"order": "spins opposed in none of the Pu–Pu pairs at 4.06 Å, none at 5.75 Å, none of the Ce2–Ce3 pairs at 3.75 Å, all of the Ce1–Ce3 pairs at 5.35 Å and none of the Ce1–Ce2 pairs at 6.85 Å", "energy_meV_per_magnetic_atom": 0.0}, {"order": "spins opposed in none of the Pu–Pu pairs at 4.06 Å, none at 5.75 Å, none of the Ce2–Ce3 pairs at 3.75 Å, none of the Ce1–Ce3 pairs at 5.35 Å and all of the Ce1–Ce2 pairs at 6.85 Å", "energy_meV_per_magnetic_atom": 0.2}, {"order": "spins opposed in all of the Pu–Pu pairs at 4.06 Å, all at 5.75 Å, half of the Ce2–Ce3 pairs at 3.75 Å, half of the Ce1–Ce3 pairs at 5.35 Å and none of the Ce1–Ce2 pairs at 6.85 Å", "energy_meV_per_magnetic_atom": 1.3}, {"order": "Ce opposed to Pu", "energy_meV_per_magnetic_atom": 1.6}]}, "structure": {"cell": {"a": 4.064, "c": 13.78}, "sites": [["Ce", "1a", 0, 0, 0], ["Ce", "1a", 0, 0, 0.4974], ["Ce", "1b", 0.5, 0.5, 0.6723], ["Pu", "1b", 0.5, 0.5, 0.1738], ["O", "2c", 0.5, 0, 0.0871], ["O", "2c", 0.5, 0, 0.5846], ["Cl", "1a", 0, 0, 0.269], ["Cl", "1a", 0, 0, 0.7694], ["Cl", "1b", 0.5, 0.5, 0.3992], ["Cl", "1b", 0.5, 0.5, 0.9022]], "relaxed_in": "r²SCAN+U (U = 1 eV on Ce and 1 eV on Pu)", "starting_structure": "a calculated one, made by putting other elements into a structure from the Materials Project or the Crystallography Open Database and relaxing it with the learned potential PET-OMat"}, "ground_state": {"method": "r²SCAN+U", "program": "dft", "energy_above_hull_meV_per_atom": 1}, "notes_on_the_results": {"notes": ["By their coarse meshes of k-points, the list's energies can be several meV off.", "The magnetic order is undecided, since the lowest states are too close to rank with confidence. One of them has opposed spins and no net moment, and the values are for another.", "This is the lowest state found from 34 collinear starts. The list's distances and energies, per Ce or Pu atom, are from rougher runs with fewer k-points, on the structure relaxed from parallel spins. With the full k-points, and relaxed only where that promised a gain, the best other state lies within 0.1 meV per Ce or Pu atom of it. In the rougher runs, an opposed order at +1.8 meV per Ce or Pu atom has a gap in r²SCAN+U that is 0.37 eV wider than parallel spins'. The list leaves out further states, from +0.2 up.", "An order of the f orbitals strains the crystal by up to 0.2% and shifts atoms by up to 0.03 Å, which is averaged out in the structure that is given. Before that averaging, Pu has 4 O (1 at 2.33, 2 at 2.36 and 1 at 2.38 Å).", "The electrons with a U may settle in several states, and this is the lowest that a search found in this cell. The orbitals with a U have less symmetry than the starting structure, and the atoms were free to follow. The moment on Ce is the spin alone, without the orbital moment, which opposes the spin and is usually larger."]}}